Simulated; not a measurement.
{"formula": "KLiTiN2", "space_group": "C2/m", "property": "relaxed structure and formation energy", "method": {"name": "r²SCAN", "program": "dft", "known_error": "On compounds other than oxides and halides in our tests, it missed measured formation enthalpies by 0.06 eV per atom and volumes by 1.6% on average. Its competing phases and elements may have used any of our builds. Put on one zero, their energies agreed within 0.13 meV per atom in nine of ten, but about one magnetic run in fifty ended in another state."}, "notes": ["A learned potential took the relaxation's first steps, and DFT finished it. No distortion of lower symmetry was looked for, except any that an order of spins or orbitals brings, so the crystal may be unstable against one.", "The hull is built from a list of measured and predicted phases of these elements, in the same method. Most of those were relaxed by a learned potential and then loosely by DFT, which in a few left the potential's cell as it was.", "In our tests the cohesive energies of 22 transition metals missed by 0.4 eV per atom on average, and a compound carries its elements' errors in proportion.", "A label such as N1 counts that element's sites, in the structure's order.", "The formation energy is relative to bcc K, bcc Li, ω-Ti (lower in r²SCAN than its usual form) and N₂ molecules.", "Our list of phases has no other structure of this formula, so none was compared.", "The gap in r²SCAN is typically 20 to 30% too narrow, by our tests."], "structure": {"cell": {"a": 10.988, "b": 3.426, "c": 7.867, "beta": 100.62}, "sites": [["K", "4i", 0.158, 0, 0.1373], ["Li", "4i", 0.1897, 0, 0.5445], ["Ti", "4i", 0.4473, 0, 0.3298], ["N", "4i", 0.1097, 0, 0.7769], ["N", "4i", 0.3853, 0, 0.5424]], "relaxed_in": "r²SCAN", "before_relaxation": {"source": "a calculated one from the Alexandria database", "space_group": "C2/m", "cell": {"a": 11.082, "b": 3.462, "c": 7.936, "beta": 100.68}, "sites": [["K", "4i", 0.1572, 0, 0.1363], ["Li", "4i", 0.1897, 0, 0.5458], ["Ti", "4i", 0.4472, 0, 0.3302], ["N", "4i", 0.1098, 0, 0.7757], ["N", "4i", 0.3857, 0, 0.5424]]}}, "values": {"formation_energy_eV_per_atom": -1.055, "energy_above_hull_meV_per_atom": 29, "cohesive_energy_eV_per_atom": 4.39, "band_gap_eV": 2.26, "gap_is_direct": false, "least_direct_gap_eV": 2.62, "density_g_per_cm3": 2.78, "volume_Å3_per_atom": 14.55, "magnetic_order": "none", "dimensions_of_bonding": 3, "is_polar": false, "nearest_neighbours_Å": {"Ti–N": 1.92, "Li–N": 1.97, "K–N": 2.79}, "neighbours": {"K": "6 N at 2.79 to 3.15 Å and 3 Li (1 at 3.16 and 2 at 3.23 Å) [1 more N at 3.67 Å]", "Li": "4 N (2 at 1.97, 1 at 2.15 and 1 at 2.17 Å) [LiN₄, with angles of 95, 111, 121 and 125°]", "Ti": "4 N (1 at 1.92, 1 at 1.93 and 2 at 1.96 Å), 4 Li (2 at 2.59 and 2 at 3.35 Å), 3 Ti (1 at 2.71 and 2 at 3.43 Å) and 1 K at 3.26 Å", "N1": "2 Ti at 1.96 Å (122° apart), 1 Li at 2.17 Å and 4 K (1 at 2.79, 2 at 3.04 and 1 at 3.14 Å)", "N2": "2 Ti at 1.92 and 1.93 Å, 3 Li (2 at 1.97 and 1 at 2.15 Å) and 2 K at 3.15 Å"}, "shortest_distances_of_other_pairs_Å": {"Li–Li": 2.35, "K–K": 3.43}, "lowest_mixture_of_other_formulas": [{"formula": "LiTi2N3", "space_group": "Immm", "share_of_atoms": 0.4, "formation_energy_eV_per_atom": -1.615, "structure_is_from": "OQMD"}, {"formula": "Li2TiN2", "space_group": "Pmma", "share_of_atoms": 0.333, "formation_energy_eV_per_atom": -1.252, "structure_is_from": "our own calculations"}, {"formula": "K", "share_of_atoms": 0.167}, {"formula": "KN2", "space_group": "C2/m", "share_of_atoms": 0.1, "formation_energy_eV_per_atom": -0.21, "structure_is_from": "Alexandria"}], "energy_above_that_mixture_meV_per_atom": 29}, "notes_on_the_results": {"notes": ["Through its 4 N, Li shares edges with 2 Li and 2 Ti, and corners with 2 Li (Li–N–Li 121°) and 4 Ti. Through its 4 N, Ti shares edges with 2 Li and 1 Ti, and corners with 4 Li and 2 Ti (Ti–N–Ti 122°). That count leaves out K.", "No moments survive from a start with parallel spins.", "The band gap is indirect, from the zone-boundary point k = (0.5, 0.5, −0.5) to Γ. The least direct gap lies at the zone-boundary point k = (0.5, 0.5, 0). Here k is in the reciprocal axes of the conventional cell."]}, "run_times": {"relaxation_and_ground_state": ["The learned potential PET-MAD, first guess at the structure, which DFT may not use (10 atoms): 11 s on 4 vCPUs (AMD EPYC).", "r²SCAN single point, 2 runs (10 atoms): 14 s (81 k-points, spin-polarised) and 20 s (324 k-points) on 4 vCPUs (Intel Xeon).", "r²SCAN relaxation (10 atoms, 81 k-points, 6 steps): 17 s on 4 vCPUs (Intel Xeon).", "r²SCAN single point with band energies, 2 runs (10 atoms, 81 k-points): 12 s (bands at 36 k-points) and 20 s (bands at 113 k-points) on 4 vCPUs (Intel Xeon).", "Together these used 6.3 vCPU-minutes."]}}